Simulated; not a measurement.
{"formula": "Sn3Bi", "space_group": "P4/mmm", "property": "orbital make-up of the electronic states", "method": {"name": "r²SCAN+rVV10, with Löwdin's projections of the states", "program": "our DFT code", "known_error": "In our tests on 61 crystals, our DFT code and VASP agreed within 0.05 eV on a centre and 1 point on a share nine times in ten, but another choice of orbitals often changes a share by 10 to 60% of itself, and typically moves a centre by 0.1 eV, or by 0.3 for an early metal's d and 0.7 for a metal's p."}, "notes": ["Our DFT code projects the states on free atoms' orbitals, made orthogonal by Löwdin's method, and our own script averages over energy, so counts and shares are approximate.", "A shell's centre is the mean energy of the middle 80% of its filled states, over all its element's atoms, and its marks are the means around their 10% and 90% points. Its count includes its share of the bonds, so a formally empty shell has one too.", "Energies are from the Fermi level, and states are counted down to −17 eV. A shell may have gaps between its marks, so its centre is a mean and needn't be a level. Weight in a distant band can pull a mark far out, and the centre too.", "Densities of states are of both spins, and are converged to about 5%, except beside narrow peaks and in dips. Those at the Fermi level are averaged over about 0.1 eV, so beside a steep edge they take in its tail.", "The rest of the states lies in shells that aren't named, such as most elements' outer s, or in no orbital, as between the atoms.", "These states are calculated without spin–orbit coupling, which would split Bi 6p and Sn 5p."], "values": {"filled_shells": {"Sn 5s": {"electrons_per_atom": 1.6, "centre_eV": -6.9, "lower_mark_eV": -9.6, "upper_mark_eV": -2.6}, "Sn 5p": {"electrons_per_atom": 2.4, "centre_eV": -2.89, "lower_mark_eV": -8.5, "upper_mark_eV": -0.5}, "Bi 6s": {"electrons_per_atom": 1.8, "centre_eV": -10.92, "lower_mark_eV": -12.2, "upper_mark_eV": -5.3}, "Bi 6p": {"electrons_per_atom": 3.1, "centre_eV": -2.93, "lower_mark_eV": -7.4, "upper_mark_eV": -0.6}}, "states_at_the_fermi_level_per_eV_per_atom": 0.57, "mean_states_per_eV_per_atom_in_ranges_from_the_fermi_level": {"−1.5 to 0 eV": 0.58, "−0.3 to 0 eV": 0.57, "0 to 0.3 eV": 0.54, "0 to 1.5 eV": 0.47}, "shares_at_the_fermi_level_percent": {"Sn 5p": 60, "Bi 6p": 25, "Sn 5s": 11, "Bi 6s": 2, "the rest": 2}, "states_at_the_fermi_level_per_eV_per_atom_of_its_element": {"Sn 5s": 0.086, "Sn 5p": 0.45, "Bi 6s": 0.04, "Bi 6p": 0.57}}, "structure": {"cell": {"a": 4.373, "c": 6.183}, "sites": [["Sn", "1a", 0, 0, 0], ["Sn", "1b", 0, 0, 0.5], ["Sn", "1c", 0.5, 0.5, 0], ["Bi", "1d", 0.5, 0.5, 0.5]], "relaxed_in": "r²SCAN+rVV10", "starting_structure": "a calculated one from the Alexandria database"}, "ground_state": {"method": "r²SCAN+rVV10", "program": "our DFT code", "energy_above_hull_meV_per_atom": 95, "magnetic_order": "none"}, "notes_on_the_results": {"notes": ["Within 1.5 eV of the Fermi level the density of states, per eV and atom and averaged over about 0.1 eV, is highest (0.62) at −1.20 eV. Within 1.5 eV of the Fermi level it is lowest (0.39) at the upper end of that range."]}, "run_times": {"this_property": ["Our DFT code, r²SCAN+rVV10 single point with density of states (4 atoms, 384 k-points, 2,475-point k-mesh for the density of states): 37 s on 4 vCPUs (Intel Xeon)."]}}